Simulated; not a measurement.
{"formula": "CaScSn6", "space_group": "P4/mmm", "property": "relaxed structure and formation energy", "method": {"name": "r²SCAN", "program": "dft", "known_error": "On alloys and other crystals with few anions or none in our tests, it missed measured formation enthalpies by 0.05 eV per atom and volumes by 1.5% on average. Its competing phases and elements may have used any of our builds. Put on one zero, their energies agreed within 0.13 meV per atom in nine of ten, but about one magnetic run in fifty ended in another state."}, "notes": ["A learned potential took the relaxation's first steps, and DFT finished it. No distortion of lower symmetry was looked for, except any that an order of spins or orbitals brings, so the crystal may be unstable against one.", "The values with spin–orbit coupling rest on a further run, with no atom moved. All the others leave it out.", "The hull is built from a list of measured and predicted phases of these elements, in the same method. Most of those were relaxed by a learned potential and then loosely by DFT, which in a few left the potential's cell as it was.", "In our tests the cohesive energies of 22 transition metals missed by 0.4 eV per atom on average, and a compound carries its elements' errors in proportion.", "The states at the Fermi level are averaged over about 0.1 eV.", "A label such as Sn1 counts that element's sites, in the structure's order.", "Our list of phases has no other structure of this formula, so none was compared.", "r²SCAN puts grey tin, the reference for Sn, about 0.1 eV per atom too far below white tin, the metal (against the real difference in Mehl et al., arXiv:2010.07168). So a metal's formation energy can be about 0.1 eV too high for each Sn atom, as our fit to measured intermetallics also finds, with a wide scatter. That changes its energy above the hull only where elemental Sn is a competing phase."], "structure": {"cell": {"a": 4.694, "c": 9.214}, "sites": [["Ca", "1a", 0, 0, 0], ["Sc", "1b", 0, 0, 0.5], ["Sn", "1c", 0.5, 0.5, 0], ["Sn", "1d", 0.5, 0.5, 0.5], ["Sn", "4i", 0, 0.5, 0.2587]], "relaxed_in": "r²SCAN", "before_relaxation": {"source": "a calculated one from the Alexandria database", "space_group": "P4/mmm", "cell": {"a": 4.733, "c": 9.228}, "sites": [["Ca", "1a", 0, 0, 0], ["Sc", "1b", 0, 0, 0.5], ["Sn", "1c", 0.5, 0.5, 0], ["Sn", "1d", 0.5, 0.5, 0.5], ["Sn", "4i", 0, 0.5, 0.2587]]}}, "values": {"formation_energy_eV_per_atom": -0.295, "energy_above_hull_meV_per_atom": 88, "cohesive_energy_eV_per_atom": 3.5, "band_gap_eV": 0.0, "states_at_fermi_level_per_eV_per_atom": 0.4, "unenhanced_sommerfeld_coefficient_mJ_per_K2_per_mol_of_atoms": 0.95, "density_g_per_cm3": 6.52, "volume_Å3_per_atom": 25.37, "magnetic_order": "none", "formation_energy_with_spin_orbit_eV_per_atom": -0.292, "band_gap_with_spin_orbit_eV": 0.0, "states_at_fermi_level_with_spin_orbit_per_eV_per_atom": 0.42, "dimensions_of_bonding": 3, "is_polar": false, "nearest_neighbours_Å": {"Sc–Sn": 3.23, "Sn–Sn": 3.23, "Ca–Sn": 3.32}, "neighbours": {"Ca": "12 Sn (4 at 3.32 and 8 at 3.34 Å) [cuboctahedron]", "Sc": "12 Sn (8 at 3.23 and 4 at 3.32 Å) [cuboctahedron]", "Sn1": "4 Ca at 3.32 Å and 8 Sn at 3.34 Å [cuboctahedron]", "Sn2": "8 Sn at 3.23 Å and 4 Sc at 3.32 Å [cuboctahedron]", "Sn3": "2 Sc at 3.23 Å, 8 Sn (2 at 3.23, 4 at 3.32 and 2 at 3.34 Å) and 2 Ca at 3.34 Å [cuboctahedron]"}, "lowest_mixture_of_other_formulas": [{"formula": "CaSn2", "space_group": "R-3m", "share_of_atoms": 0.375, "formation_energy_eV_per_atom": -0.548, "structure_is_by_analogy": true}, {"formula": "ScSn2", "space_group": "I4_1/amd", "share_of_atoms": 0.375, "formation_energy_eV_per_atom": -0.473, "structure_is_from": "the Materials Project"}, {"formula": "Sn", "share_of_atoms": 0.25}], "energy_above_that_mixture_meV_per_atom": 88}, "notes_on_the_results": {"notes": ["The formation energy is relative to fcc Ca, hcp Sc (ferromagnetic in r²SCAN, unlike the real metal; the moments lower that metal by about 40 meV per Sc atom) and grey Sn.", "No lower state came from starting with parallel or opposed spins."]}, "run_times": {"relaxation_and_ground_state": ["The learned potential PET-MAD, first guess at the structure, which DFT may not use (8 atoms): 12 s on 4 vCPUs (AMD EPYC).", "r²SCAN single point, 11 runs: from 10 s (8 atoms, 75 k-points, spin-polarised) to 28 s (16 atoms, 98 k-points, spin-polarised, light settings) on 4 vCPUs, summing to 3.0 min.", "r²SCAN single point (16 atoms, 128 k-points, spin-polarised, light settings): 15 s on 16 vCPUs (AMD EPYC).", "r²SCAN relaxation (8 atoms, 192 k-points, 5 steps): 18 s on 4 vCPUs (Intel Xeon).", "r²SCAN single point with band energies (8 atoms, 216 k-points, bands at 121 k-points): 11 s on 16 vCPUs (AMD EPYC).", "r²SCAN single point with density of states (8 atoms, 108 k-points, 864-point k-mesh for the density of states): 18 s on 4 vCPUs (Intel Xeon).", "r²SCAN+SOC single point with density of states (8 atoms, 108 k-points, 864-point k-mesh for the density of states): 21 s on 16 vCPUs (AMD EPYC).", "Together these used 28 vCPU-minutes."]}}